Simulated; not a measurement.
{"series": "Selective deposition: a layer of aniline on each surface", "what_changes": "the surface", "about": "These values are gathered from the members' own records, and the series may have further members that aren't given here. A pair of members is compared in the methods that have both. The methods disagree on it if two put it in opposite orders, each by more than any stated margin, and it's otherwise too close to tell if one is within that margin. Signs are counted likewise. A percentage is null where the mean size is within the margin. Agreement between methods doesn't show that they're right.", "quantities": [{"quantity": "the energy of adding the first molecule, in eV", "methods_and_checks": [{"for": ["Cu₂O(100) with 5.6 bridging OH per nm² (a model of copper's native oxide)", "GaN(0001), with OH on three in four of the top Ga atoms and H₂O on the rest", "Si(100)-(2×1), with one Cl on each dimer atom", "Si(100)-(2×1), with one H on each dimer atom", "Si(100)-(2×1), with one NH₂ and one H on each dimer, and every NH₂ on the same side of the row", "Si(100)-(2×1), with one OH and one H on each dimer, and every OH on the same side of the row", "Si₀.₅Ge₀.₅(100), with OH on each dimer's Si and H on its Ge, on alternate sides of the row", "Si₀.₅Ge₀.₅(100)-(2×1), with one H on each dimer atom", "aminated monoclinic HfO₂(001), with 3.8 bridging NH₂ and 3.8 bridging OH per nm²", "amorphous Al₂O₃ with 7.2 F per nm²", "amorphous Al₂O₃ with 7.2 OH per nm²", "amorphous HfO₂ with 6.7 F per nm²", "amorphous HfO₂ with 6.7 OH per nm²", "amorphous InGaZnO₄ with 6.9 OH per nm²", "amorphous MoO₃ with 4.1 OH per nm² (a model of molybdenum's native oxide)", "amorphous SiO₂ with 4.1 F per nm²", "amorphous SiO₂ with 4.1 OH per nm²", "amorphous SiO₂ with 4.1 Si–CH₃ per nm²", "amorphous Si₃N₄ with 4.3 F and 4.3 NH per nm²", "amorphous Ta₂O₅ with 4.7 OH per nm²", "amorphous TiO₂ with 4.1 OH per nm²", "amorphous WO₃ with 4.1 OH per nm² (a model of tungsten's native oxide)", "bare amorphous Al₂O₃", "bare amorphous HfO₂", "dried amorphous SiO₂, with strained, exposed Si and 1.4 free OH per nm²", "hydroxylated hexagonal La₂O₃(0001), with 10.0 OH per nm²", "hydroxylated monoclinic HfO₂(-111), with 2.3 terminal OH and 2.3 bridging OH per nm²", "hydroxylated monoclinic ZrO₂(-111), with 4.5 bridging OH per nm²", "hydroxylated wurtzite ZnO(0001), with 5.6 bridging OH per nm²", "methylated amorphous SiO₂ (a model of SiOCH), with 2.8 Si–CH₃ and 1.4 OH per nm²", "wurtzite CoO(0001) with 5.7 bridging OH per nm² (a model of cobalt's native oxide)", "α-cristobalite SiO₂(101) with 4.9 Cl per nm²"], "about": "Plane-wave PAW DFT on slabs in the DFT code, with no zero-point terms. Learned potentials proposed the packings, r²SCAN+rVV10 relaxed them, and any other method is a single point on those. Each energy is that of its own equation, and the full layer is by our own criterion. A lower packing may exist. This method's transition states missed our check against measurements: r²SCAN+rVV10 put 18 of 19, mostly of small molecules on silicon and metals, lower against the gas than experiments do, and was off by 0.38 eV on average (76% of their mean size, or 3.7 decades in a rate at 250 °C), and rev-vdW-DF2 by 0.30 eV (59%). A second check judged r²SCAN+rVV10's mean errors by pass marks that we fixed beforehand. Its measurements are mostly of small molecules, and its desorptions mostly of weakly bound ones, near 200 K. The 55 free-energy barriers to desorption from metals were 22% off, mostly too high, which passes, but is no better than guessing one value for all (rev-vdW-DF2 was 30% off, mostly too low, and misses). Without Au and Ag r²SCAN+rVV10's error is 32%, which would miss. The 31 on bare oxides and graphite were 18% off, which passes (rev-vdW-DF2 was 29% off, and misses). The 20 prefactors of desorption were 1.5 decades off, mostly too high, which only just passes, but is no better than guessing one value for all. The 16 free-energy barriers to a first reaction on metals were 26% off, mostly too low, which misses (rev-vdW-DF2 was 26% off, mostly too low, and misses). The 14 free-energy barriers to a layer's decomposition on metals were 51% off, mostly too high, which misses, and is no better than guessing one value for all (rev-vdW-DF2 was 50% off, and misses). The worst was four times too high, in a perfect layer that left its fragments no free site, and 3 more layers gave no value. The 10 chances that a precursor reacts at a collision were 4.2 decades off, too high in 8, which misses, and is no better than guessing one value for all (rev-vdW-DF2 was 4.0 decades off, too high in 8, and misses). About half of those references are our estimates from the dose that saturates a face, whereas the calculation is for its best site. The 12 chances that H₂ or CH₄ reacts at a collision with a metal were 1.6 decades off, too high in 12, which passes (rev-vdW-DF2 was 1.0 decades off, too high in 10, and passes). The 43 full layers' densities were 27% off, which misses. On metals the outcome was right for 42 of 43 molecules that react on heating, and 18 of 27 that leave whole, which misses. Another 5 of its slowest cases hadn't ended. No rate was checked for a precursor of Mo, Ru or Hf, on a native oxide, or for any precursor on a layer. These are calculated steps on ideal slabs, and no forecast of whether or where a film grows, even where the methods agree. A rule that we built on such steps called 22 of 50 published cases of selective deposition rightly (44%), where always saying “no selectivity” gets 25."}, {"for": ["Mo(110), with half a layer of O in threefold hollows (2×1)", "Ru(0001), with a quarter layer of O in hcp hollows (2×2)", "W(110), with half a layer of O in threefold hollows (2×1)", "a disordered RuO₂ layer on Ru(0001), with 3.8 OH per nm² (a model of ruthenium's native oxide)", "bare C54-TiSi₂(001)", "bare CoSi₂(111), ending in a Si–Co–Si trilayer", "bare Cu(100)", "bare Cu(110)", "bare Cu(111)", "bare Ir(111)", "bare Mo(110)", "bare NiAl(110)", "bare NiSi(010), in the setting Pnma, whose b is the shortest axis", "bare Pt(111)", "bare Rh(111)", "bare Ru(0001)", "bare Ru(10-10)", "bare Ta(110)", "bare TiN(100)", "bare W(110)", "bare WC(0001), ending in W", "bare cubic TaN(100), distorted", "bare tetragonal W₂N(001), of the β-Mo₂N type"], "about": "Plane-wave PAW DFT on slabs in the DFT code, with no zero-point terms. Learned potentials proposed the packings, r²SCAN+rVV10 relaxed them, and any other method is a single point on those. Each energy is that of its own equation, and the full layer is by our own criterion. A lower packing may exist. This method's transition states missed our check against measurements: r²SCAN+rVV10 put 18 of 19, mostly of small molecules on silicon and metals, lower against the gas than experiments do, and was off by 0.38 eV on average (76% of their mean size, or 3.7 decades in a rate at 250 °C), and rev-vdW-DF2 by 0.30 eV (59%). A second check judged r²SCAN+rVV10's mean errors by pass marks that we fixed beforehand. Its measurements are mostly of small molecules, and its desorptions mostly of weakly bound ones, near 200 K. The 55 free-energy barriers to desorption from metals were 22% off, mostly too high, which passes, but is no better than guessing one value for all (rev-vdW-DF2 was 30% off, mostly too low, and misses). Without Au and Ag r²SCAN+rVV10's error is 32%, which would miss. The 31 on bare oxides and graphite were 18% off, which passes (rev-vdW-DF2 was 29% off, and misses). The 20 prefactors of desorption were 1.5 decades off, mostly too high, which only just passes, but is no better than guessing one value for all. The 16 free-energy barriers to a first reaction on metals were 26% off, mostly too low, which misses (rev-vdW-DF2 was 26% off, mostly too low, and misses). The 14 free-energy barriers to a layer's decomposition on metals were 51% off, mostly too high, which misses, and is no better than guessing one value for all (rev-vdW-DF2 was 50% off, and misses). The worst was four times too high, in a perfect layer that left its fragments no free site, and 3 more layers gave no value. The 10 chances that a precursor reacts at a collision were 4.2 decades off, too high in 8, which misses, and is no better than guessing one value for all (rev-vdW-DF2 was 4.0 decades off, too high in 8, and misses). About half of those references are our estimates from the dose that saturates a face, whereas the calculation is for its best site. The 12 chances that H₂ or CH₄ reacts at a collision with a metal were 1.6 decades off, too high in 12, which passes (rev-vdW-DF2 was 1.0 decades off, too high in 10, and passes). The 43 full layers' densities were 27% off, which misses. On metals the outcome was right for 42 of 43 molecules that react on heating, and 18 of 27 that leave whole, which misses. Another 5 of its slowest cases hadn't ended. No rate was checked for a precursor of Mo, Ru or Hf, on a native oxide, or for any precursor on a layer. The agreement is also counted without RPBE, for lack of a dispersion term. These are calculated steps on ideal slabs, and no forecast of whether or where a film grows, even where the methods agree. A rule that we built on such steps called 22 of 50 published cases of selective deposition rightly (44%), where always saying “no selectivity” gets 25."}, {"for": ["bare Co(0001)", "bare RuO₂(110)"], "about": "Plane-wave PAW DFT on slabs in the DFT code, with no zero-point terms. Learned potentials proposed the packings, r²SCAN+rVV10 relaxed them, and any other method is a single point on those. Each energy is that of its own equation, and the full layer is by our own criterion. A lower packing may exist. This method's transition states missed our check against measurements: r²SCAN+rVV10 put 18 of 19, mostly of small molecules on silicon and metals, lower against the gas than experiments do, and was off by 0.38 eV on average (76% of their mean size, or 3.7 decades in a rate at 250 °C), and rev-vdW-DF2 by 0.30 eV (59%). A second check judged r²SCAN+rVV10's mean errors by pass marks that we fixed beforehand. Its measurements are mostly of small molecules, and its desorptions mostly of weakly bound ones, near 200 K. The 55 free-energy barriers to desorption from metals were 22% off, mostly too high, which passes, but is no better than guessing one value for all (rev-vdW-DF2 was 30% off, mostly too low, and misses). Without Au and Ag r²SCAN+rVV10's error is 32%, which would miss. The 31 on bare oxides and graphite were 18% off, which passes (rev-vdW-DF2 was 29% off, and misses). The 20 prefactors of desorption were 1.5 decades off, mostly too high, which only just passes, but is no better than guessing one value for all. The 16 free-energy barriers to a first reaction on metals were 26% off, mostly too low, which misses (rev-vdW-DF2 was 26% off, mostly too low, and misses). The 14 free-energy barriers to a layer's decomposition on metals were 51% off, mostly too high, which misses, and is no better than guessing one value for all (rev-vdW-DF2 was 50% off, and misses). The worst was four times too high, in a perfect layer that left its fragments no free site, and 3 more layers gave no value. The 10 chances that a precursor reacts at a collision were 4.2 decades off, too high in 8, which misses, and is no better than guessing one value for all (rev-vdW-DF2 was 4.0 decades off, too high in 8, and misses). About half of those references are our estimates from the dose that saturates a face, whereas the calculation is for its best site. The 12 chances that H₂ or CH₄ reacts at a collision with a metal were 1.6 decades off, too high in 12, which passes (rev-vdW-DF2 was 1.0 decades off, too high in 10, and passes). The 43 full layers' densities were 27% off, which misses. On metals the outcome was right for 42 of 43 molecules that react on heating, and 18 of 27 that leave whole, which misses. Another 5 of its slowest cases hadn't ended. No rate was checked for a precursor of Mo, Ru or Hf, on a native oxide, or for any precursor on a layer. These are calculated steps on ideal slabs, and no forecast of whether or where a film grows, even where the methods agree. A rule that we built on such steps called 22 of 50 published cases of selective deposition rightly (44%), where always saying “no selectivity” gets 25."}], "members": [{"member": "Cu₂O(100) with 5.6 bridging OH per nm² (a model of copper's native oxide)", "note": "aniline + OH* → C₆H₆N* + H₂O, up to 4.2 per nm².", "r²SCAN+rVV10": -0.31, "rev-vdW-DF2": -0.23, "optB88-vdW": -0.31, "HSE06-D3(BJ)": -0.48}, {"member": "GaN(0001), with OH on three in four of the top Ga atoms and H₂O on the rest", "note": "aniline + OH* → C₆H₆N* + H₂O, up to 2.9 per nm². Its own record lists a doubt.", "r²SCAN+rVV10": 0.07, "rev-vdW-DF2": 0.11, "optB88-vdW": -0.02, "HSE06-D3(BJ)": -0.06, "ωB97M-V": -0.04}, {"member": "Mo(110), with half a layer of O in threefold hollows (2×1)", "note": "aniline → C₆H₆N* + ½ H₂ (scission of its N–H bond at the face's O), up to 3.9 per nm².", "r²SCAN+rVV10": -1.37, "rev-vdW-DF2": -1.21, "optB88-vdW": -1.28, "RPBE": 0.36}, {"member": "Ru(0001), with a quarter layer of O in hcp hollows (2×2)", "note": "aniline → C₆H₆N* + ½ H₂ (scission of its N–H bond at the face's O), up to 4.0 per nm².", "r²SCAN+rVV10": -1.16, "rev-vdW-DF2": -0.96, "optB88-vdW": -0.98, "RPBE": 0.44}, {"member": "Si(100)-(2×1), with one Cl on each dimer atom", "note": "aniline + Cl* → C₆H₆N* + HCl, up to 3.4 per nm². Its own record lists a doubt.", "r²SCAN+rVV10": 0.35, "rev-vdW-DF2": 0.34, "optB88-vdW": 0.25, "HSE06-D3(BJ)": 0.32}, {"member": "Si(100)-(2×1), with one H on each dimer atom", "note": "aniline → C₆H₆N* + H*, up to 3.4 per nm². Each opens a bond of the face's. Its own record lists a doubt. Our H-terminated Si(100) is taken to keep all its H, but a dimer's loss of H₂ costs only 2.2 eV on average in r²SCAN+rVV10. So a hot face has some bare dimers, whose reactions are left out, and can outweigh those that are given.", "r²SCAN+rVV10": -0.59, "rev-vdW-DF2": -0.56, "optB88-vdW": -0.77, "HSE06-D3(BJ)": -0.64, "ωB97M-V": -0.77}, {"member": "Si(100)-(2×1), with one NH₂ and one H on each dimer, and every NH₂ on the same side of the row", "note": "aniline → C₆H₆N* + H*, up to 2.5 per nm². Each opens a bond of the face's. Its own record lists a doubt.", "r²SCAN+rVV10": -0.72, "rev-vdW-DF2": -0.64, "optB88-vdW": -0.85, "HSE06-D3(BJ)": -0.74, "ωB97M-V": -0.87}, {"member": "Si(100)-(2×1), with one OH and one H on each dimer, and every OH on the same side of the row", "note": "aniline → C₆H₆N* + H*, up to 2.5 per nm². Each opens a bond of the face's. Its own record lists a doubt.", "r²SCAN+rVV10": -0.87, "rev-vdW-DF2": -0.73, "optB88-vdW": -0.94, "HSE06-D3(BJ)": -0.83, "ωB97M-V": -1.0}, {"member": "Si₀.₅Ge₀.₅(100), with OH on each dimer's Si and H on its Ge, on alternate sides of the row", "note": "aniline → C₆H₆N* + H*, up to 3.3 per nm². Each opens a bond of the face's. Its own record lists a doubt.", "r²SCAN+rVV10": -0.92, "rev-vdW-DF2": -0.77, "optB88-vdW": -0.96, "HSE06-D3(BJ)": -0.93, "ωB97M-V": -1.08}, {"member": "Si₀.₅Ge₀.₅(100)-(2×1), with one H on each dimer atom", "note": "aniline → C₆H₆N* + H*, up to 3.3 per nm². Each opens a bond of the face's. Its own record lists a doubt. Our H-terminated SiGe(100) is taken to keep all its H, but a dimer's loss of H₂ costs only 1.7 eV on average in r²SCAN+rVV10. So a hot face has some bare dimers, whose reactions are left out, and can outweigh those that are given.", "r²SCAN+rVV10": -0.52, "rev-vdW-DF2": -0.47, "optB88-vdW": -0.66, "HSE06-D3(BJ)": -0.58, "ωB97M-V": -0.68}, {"member": "W(110), with half a layer of O in threefold hollows (2×1)", "note": "aniline → C₆H₆N* + ½ H₂ (scission of its N–H bond at the face's O), up to 3.5 per nm².", "r²SCAN+rVV10": -1.37, "rev-vdW-DF2": -1.18, "optB88-vdW": -1.26, "RPBE": 0.32}, {"member": "a disordered RuO₂ layer on Ru(0001), with 3.8 OH per nm² (a model of ruthenium's native oxide)", "note": "aniline + OH* → C₆H₆N* + H₂O, up to 3.8 per nm². Its own record lists a doubt.", "r²SCAN+rVV10": -0.81, "rev-vdW-DF2": -0.76, "optB88-vdW": -0.82, "RPBE": -0.23}, {"member": "aminated monoclinic HfO₂(001), with 3.8 bridging NH₂ and 3.8 bridging OH per nm²", "note": "aniline + NH₂* → C₆H₆N* + NH₃, up to 3.8 per nm².", "r²SCAN+rVV10": -0.04, "rev-vdW-DF2": 0.01, "optB88-vdW": -0.08, "HSE06-D3(BJ)": -0.16, "ωB97M-V": -0.08}, {"member": "amorphous Al₂O₃ with 7.2 F per nm²", "note": "aniline → aniline*, up to 0.9 per nm². Its own record lists a doubt.", "r²SCAN+rVV10": -2.0, "rev-vdW-DF2": -1.87, "optB88-vdW": -2.1, "HSE06-D3(BJ)": -2.12, "ωB97M-V": -2.11}, {"member": "amorphous Al₂O₃ with 7.2 OH per nm²", "note": "aniline + OH* → C₆H₆N* + H₂O, up to 4.5 per nm². Its own record lists a doubt.", "r²SCAN+rVV10": 0.14, "rev-vdW-DF2": 0.19, "optB88-vdW": 0.05, "HSE06-D3(BJ)": -0.06, "ωB97M-V": 0.06}, {"member": "amorphous HfO₂ with 6.7 F per nm²", "note": "aniline → aniline*, up to 3.3 per nm².", "r²SCAN+rVV10": -1.55, "rev-vdW-DF2": -1.36, "optB88-vdW": -1.51, "HSE06-D3(BJ)": -1.63, "ωB97M-V": -1.56}, {"member": "amorphous HfO₂ with 6.7 OH per nm²", "note": "aniline + OH* → C₆H₆N* + H₂O, up to 4.2 per nm². Its own record lists a doubt.", "r²SCAN+rVV10": 0.23, "rev-vdW-DF2": 0.34, "optB88-vdW": 0.24, "HSE06-D3(BJ)": 0.04, "ωB97M-V": 0.19}, {"member": "amorphous InGaZnO₄ with 6.9 OH per nm²", "note": "aniline + OH* → C₆H₆N* + H₂O, up to 4.3 per nm². Its own record lists a doubt.", "r²SCAN+rVV10": -0.31, "rev-vdW-DF2": -0.26, "optB88-vdW": -0.41, "HSE06-D3(BJ)": -0.46}, {"member": "amorphous MoO₃ with 4.1 OH per nm² (a model of molybdenum's native oxide)", "note": "aniline + OH* → C₆H₆N* + H₂O, up to 2.7 per nm². Its own record lists a doubt.", "r²SCAN+rVV10": -0.11, "rev-vdW-DF2": -0.1, "optB88-vdW": -0.19, "HSE06-D3(BJ)": -0.26}, {"member": "amorphous SiO₂ with 4.1 F per nm²", "note": "aniline + F* → C₆H₆N* + HF, up to 3.4 per nm². Its own record lists a doubt.", "r²SCAN+rVV10": 0.64, "rev-vdW-DF2": 0.58, "optB88-vdW": 0.48, "HSE06-D3(BJ)": 0.43, "ωB97M-V": 0.5}, {"member": "amorphous SiO₂ with 4.1 OH per nm²", "note": "aniline + OH* → C₆H₆N* + H₂O, up to 3.4 per nm². Its own record lists a doubt.", "r²SCAN+rVV10": 0.11, "rev-vdW-DF2": 0.12, "optB88-vdW": -0.07, "HSE06-D3(BJ)": -0.05, "ωB97M-V": 0.01}, {"member": "amorphous SiO₂ with 4.1 Si–CH₃ per nm²", "note": "aniline → C₆H₆N* + H*, up to 2.8 per nm². Each opens a bond of the face's. Its own record lists a doubt.", "r²SCAN+rVV10": -1.29, "rev-vdW-DF2": -1.26, "optB88-vdW": -1.42, "HSE06-D3(BJ)": -1.39, "ωB97M-V": -1.32}, {"member": "amorphous Si₃N₄ with 4.3 F and 4.3 NH per nm²", "note": "aniline → C₆H₆N* + H*, up to 3.4 per nm². Each opens a bond of the face's. Its own record lists a doubt.", "r²SCAN+rVV10": -1.58, "rev-vdW-DF2": -1.33, "optB88-vdW": -1.51, "HSE06-D3(BJ)": -1.66, "ωB97M-V": -1.62}, {"member": "amorphous Ta₂O₅ with 4.7 OH per nm²", "note": "aniline + OH* → C₆H₆N* + H₂O, up to 3.9 per nm². Its own record lists a doubt.", "r²SCAN+rVV10": 0.07, "rev-vdW-DF2": 0.13, "optB88-vdW": -0.04, "HSE06-D3(BJ)": -0.17, "ωB97M-V": -0.01}, {"member": "amorphous TiO₂ with 4.1 OH per nm²", "note": "aniline + OH* → C₆H₆N* + H₂O, up to 2.7 per nm². Its own record lists a doubt.", "r²SCAN+rVV10": 0.05, "rev-vdW-DF2": 0.08, "optB88-vdW": -0.09, "HSE06-D3(BJ)": -0.2}, {"member": "amorphous WO₃ with 4.1 OH per nm² (a model of tungsten's native oxide)", "note": "aniline + OH* → C₆H₆N* + H₂O, up to 2.7 per nm². Its own record lists a doubt.", "r²SCAN+rVV10": -0.05, "rev-vdW-DF2": -0.04, "optB88-vdW": -0.14, "HSE06-D3(BJ)": -0.15}, {"member": "bare C54-TiSi₂(001)", "note": "aniline → C₆H₆N* + H*, up to 4.5 per nm².", "r²SCAN+rVV10": -1.68, "rev-vdW-DF2": -1.62, "optB88-vdW": -1.7, "RPBE": -0.23}, {"member": "bare Co(0001)", "note": "aniline → C₆H₆N* + ½ H₂ (scission of its N–H bond), up to 2.0 per nm².", "r²SCAN+rVV10": -1.77, "rev-vdW-DF2": -1.46, "optB88-vdW": -1.27, "RPBE": 0.6}, {"member": "bare CoSi₂(111), ending in a Si–Co–Si trilayer", "note": "aniline → C₆H₆N* + H*, up to 3.6 per nm².", "r²SCAN+rVV10": -1.84, "rev-vdW-DF2": -1.45, "optB88-vdW": -1.46, "RPBE": -0.35}, {"member": "bare Cu(100)", "note": "aniline → C₆H₆N* + ½ H₂ (scission of its N–H bond), up to 3.9 per nm².", "r²SCAN+rVV10": -0.98, "rev-vdW-DF2": -0.5, "optB88-vdW": -0.54, "RPBE": 1.09}, {"member": "bare Cu(110)", "note": "aniline → C₆H₆N* + ½ H₂ (scission of its N–H bond), up to 3.7 per nm².", "r²SCAN+rVV10": -1.42, "rev-vdW-DF2": -0.94, "optB88-vdW": -0.98, "RPBE": 0.63}, {"member": "bare Cu(111)", "note": "aniline → C₆H₆N* + ½ H₂ (scission of its N–H bond), up to 5.4 per nm². Its own record lists a doubt.", "r²SCAN+rVV10": -0.46, "rev-vdW-DF2": -0.1, "optB88-vdW": -0.18, "RPBE": 1.34}, {"member": "bare Ir(111)", "note": "aniline → aniline*, up to 1.3 per nm². Its own record lists a doubt.", "r²SCAN+rVV10": -2.99, "rev-vdW-DF2": -2.49, "optB88-vdW": -2.2, "RPBE": -0.34}, {"member": "bare Mo(110)", "note": "aniline → C₆H₆N* + ½ H₂ (scission of its N–H bond), up to 2.6 per nm².", "r²SCAN+rVV10": -3.31, "rev-vdW-DF2": -3.06, "RPBE": -1.16}, {"member": "bare NiAl(110)", "note": "aniline → C₆H₆N* + ½ H₂ (scission of its N–H bond), up to 4.3 per nm².", "r²SCAN+rVV10": -0.54, "rev-vdW-DF2": -0.46, "optB88-vdW": -0.57, "RPBE": 0.55}, {"member": "bare NiSi(010), in the setting Pnma, whose b is the shortest axis", "note": "aniline → C₆H₆N* + H*, up to 3.5 per nm².", "r²SCAN+rVV10": -2.6, "rev-vdW-DF2": -2.04, "optB88-vdW": -1.99, "RPBE": 0.07}, {"member": "bare Pt(111)", "note": "aniline → aniline*, up to 1.8 per nm².", "r²SCAN+rVV10": -2.89, "rev-vdW-DF2": -2.37, "optB88-vdW": -2.19, "RPBE": -0.38}, {"member": "bare Rh(111)", "note": "aniline → C₆H₆N* + ½ H₂ (scission of its N–H bond), up to 3.0 per nm².", "r²SCAN+rVV10": -2.34, "rev-vdW-DF2": -2.06, "optB88-vdW": -1.89, "RPBE": -0.04}, {"member": "bare Ru(0001)", "note": "aniline → C₆H₆N* + ½ H₂ (scission of its N–H bond), up to 1.9 per nm².", "r²SCAN+rVV10": -2.85, "rev-vdW-DF2": -2.47, "optB88-vdW": -2.26, "RPBE": -0.5}, {"member": "bare Ru(10-10)", "note": "aniline → C₆H₆N* + ½ H₂ (scission of its N–H bond), up to 3.3 per nm². Its own record lists a doubt.", "r²SCAN+rVV10": -3.13, "rev-vdW-DF2": -2.96, "optB88-vdW": -2.72, "RPBE": -0.94}, {"member": "bare RuO₂(110)", "note": "aniline → C₆H₆N* + H*, up to 1.7 per nm². Its own record lists a doubt.", "r²SCAN+rVV10": -2.38, "rev-vdW-DF2": -2.23, "optB88-vdW": -2.39, "RPBE": -0.55}, {"member": "bare Ta(110)", "note": "aniline → C₆H₆N* + ½ H₂ (scission of its N–H bond), up to 2.4 per nm².", "r²SCAN+rVV10": -4.14, "rev-vdW-DF2": -3.45, "optB88-vdW": -3.2, "RPBE": -1.72}, {"member": "bare TiN(100)", "note": "aniline → C₆H₆N* + ½ H₂ (scission of its N–H bond at the face's N), up to 4.5 per nm². Its own record lists a doubt.", "r²SCAN+rVV10": -1.27, "rev-vdW-DF2": -0.99, "optB88-vdW": -1.19, "RPBE": 0.21}, {"member": "bare W(110)", "note": "aniline → C₆H₆N* + ½ H₂ (scission of its N–H bond), up to 2.7 per nm².", "r²SCAN+rVV10": -3.16, "optB88-vdW": -2.62, "RPBE": -0.99}, {"member": "bare WC(0001), ending in W", "note": "aniline → C₆H₆N* + ½ H₂ (scission of one of its C–H bonds), up to 3.4 per nm². Its own record lists a doubt.", "r²SCAN+rVV10": -2.32, "rev-vdW-DF2": -2.15, "optB88-vdW": -1.93, "RPBE": -0.23}, {"member": "bare amorphous Al₂O₃", "note": "aniline → C₆H₆N* + H*, up to 2.7 per nm².", "r²SCAN+rVV10": -1.95, "rev-vdW-DF2": -1.81, "optB88-vdW": -1.91, "HSE06-D3(BJ)": -1.99, "ωB97M-V": -2.02}, {"member": "bare amorphous HfO₂", "note": "aniline → C₆H₆N* + H*, up to 1.7 per nm².", "r²SCAN+rVV10": -2.03, "rev-vdW-DF2": -1.72, "optB88-vdW": -1.86, "HSE06-D3(BJ)": -2.17, "ωB97M-V": -2.12}, {"member": "bare cubic TaN(100), distorted", "note": "aniline → C₆H₆N* + ½ H₂ (scission of one of its C–H bonds on the face's metal atoms), up to 3.9 per nm². Its own record lists a doubt. Our TaN(100) has only three planes, which may be too few. ", "r²SCAN+rVV10": -1.86, "rev-vdW-DF2": -1.61, "optB88-vdW": -1.74, "RPBE": -0.54}, {"member": "dried amorphous SiO₂, with strained, exposed Si and 1.4 free OH per nm²", "note": "aniline → C₆H₆N* + H*, up to 1.4 per nm². Each opens a bond of the face's. Its own record lists a doubt.", "r²SCAN+rVV10": -2.66, "rev-vdW-DF2": -2.34, "optB88-vdW": -2.59, "HSE06-D3(BJ)": -2.81, "ωB97M-V": -2.67}, {"member": "hydroxylated hexagonal La₂O₃(0001), with 10.0 OH per nm²", "note": "aniline + OH* → C₆H₆N* + H₂O, up to 3.3 per nm². Its own record lists a doubt.", "r²SCAN+rVV10": 0.17, "rev-vdW-DF2": 0.25, "optB88-vdW": 0.14, "HSE06-D3(BJ)": -0.07, "ωB97M-V": 0.16}, {"member": "hydroxylated monoclinic HfO₂(-111), with 2.3 terminal OH and 2.3 bridging OH per nm²", "note": "aniline + OH* → C₆H₆N* + H₂O, up to 4.6 per nm². Its own record lists a doubt.", "r²SCAN+rVV10": 0.13, "rev-vdW-DF2": 0.24, "optB88-vdW": 0.12, "HSE06-D3(BJ)": -0.04, "ωB97M-V": 0.03}, {"member": "hydroxylated monoclinic ZrO₂(-111), with 4.5 bridging OH per nm²", "note": "aniline + OH* → C₆H₆N* + H₂O, up to 2.3 per nm².", "r²SCAN+rVV10": 0.06, "rev-vdW-DF2": 0.13, "optB88-vdW": 0.01, "HSE06-D3(BJ)": -0.19, "ωB97M-V": -0.02}, {"member": "methylated amorphous SiO₂ (a model of SiOCH), with 2.8 Si–CH₃ and 1.4 OH per nm²", "note": "aniline → C₆H₆N* + H*, up to 4.1 per nm². Each opens a bond of the face's. Its own record lists a doubt.", "r²SCAN+rVV10": -0.95, "rev-vdW-DF2": -0.88, "optB88-vdW": -1.04, "HSE06-D3(BJ)": -1.04, "ωB97M-V": -0.97}, {"member": "wurtzite CoO(0001) with 5.7 bridging OH per nm² (a model of cobalt's native oxide)", "note": "aniline + OH* → C₆H₆N* + H₂O, up to 3.6 per nm². Its own record lists a doubt. On the cobalt oxide, rev-vdW-DF2 and optB88-vdW nearly close the slab's gap (to 0.1 and 0.2 eV, against 0.9 in r²SCAN+rVV10 and 2.6 in HSE06-D3(BJ)), so their values there deserve less trust. For two layers' loss by heat they put the products 0.4 to 1.1 eV (18 to 36%) below r²SCAN+rVV10's, where HSE06-D3(BJ) put them 0.3 eV above.", "r²SCAN+rVV10": -0.07, "rev-vdW-DF2": -0.12, "optB88-vdW": -0.2, "HSE06-D3(BJ)": -0.02}, {"member": "α-cristobalite SiO₂(101) with 4.9 Cl per nm²", "note": "aniline + Cl* → C₆H₆N* + HCl, up to 4.9 per nm². Its own record lists a doubt.", "r²SCAN+rVV10": 0.1, "rev-vdW-DF2": 0.1, "optB88-vdW": -0.01, "HSE06-D3(BJ)": 0.05, "ωB97M-V": 0.02}]}, {"quantity": "the mean energy of adding a molecule, up to the full layer, in eV", "methods_and_checks": [{"for": ["Cu₂O(100) with 5.6 bridging OH per nm² (a model of copper's native oxide)", "GaN(0001), with OH on three in four of the top Ga atoms and H₂O on the rest", "Si(100)-(2×1), with one Cl on each dimer atom", "Si(100)-(2×1), with one H on each dimer atom", "Si(100)-(2×1), with one NH₂ and one H on each dimer, and every NH₂ on the same side of the row", "Si(100)-(2×1), with one OH and one H on each dimer, and every OH on the same side of the row", "Si₀.₅Ge₀.₅(100), with OH on each dimer's Si and H on its Ge, on alternate sides of the row", "Si₀.₅Ge₀.₅(100)-(2×1), with one H on each dimer atom", "aminated monoclinic HfO₂(001), with 3.8 bridging NH₂ and 3.8 bridging OH per nm²", "amorphous Al₂O₃ with 7.2 F per nm²", "amorphous Al₂O₃ with 7.2 OH per nm²", "amorphous HfO₂ with 6.7 F per nm²", "amorphous HfO₂ with 6.7 OH per nm²", "amorphous InGaZnO₄ with 6.9 OH per nm²", "amorphous MoO₃ with 4.1 OH per nm² (a model of molybdenum's native oxide)", "amorphous SiO₂ with 4.1 F per nm²", "amorphous SiO₂ with 4.1 OH per nm²", "amorphous SiO₂ with 4.1 Si–CH₃ per nm²", "amorphous Si₃N₄ with 4.3 F and 4.3 NH per nm²", "amorphous Ta₂O₅ with 4.7 OH per nm²", "amorphous TiO₂ with 4.1 OH per nm²", "amorphous WO₃ with 4.1 OH per nm² (a model of tungsten's native oxide)", "bare amorphous Al₂O₃", "bare amorphous HfO₂", "dried amorphous SiO₂, with strained, exposed Si and 1.4 free OH per nm²", "hydroxylated hexagonal La₂O₃(0001), with 10.0 OH per nm²", "hydroxylated monoclinic HfO₂(-111), with 2.3 terminal OH and 2.3 bridging OH per nm²", "hydroxylated monoclinic ZrO₂(-111), with 4.5 bridging OH per nm²", "hydroxylated wurtzite ZnO(0001), with 5.6 bridging OH per nm²", "methylated amorphous SiO₂ (a model of SiOCH), with 2.8 Si–CH₃ and 1.4 OH per nm²", "wurtzite CoO(0001) with 5.7 bridging OH per nm² (a model of cobalt's native oxide)", "α-cristobalite SiO₂(101) with 4.9 Cl per nm²"], "about": "Plane-wave PAW DFT on slabs in the DFT code, with no zero-point terms. Learned potentials proposed the packings, r²SCAN+rVV10 relaxed them, and any other method is a single point on those. Each energy is that of its own equation, and the full layer is by our own criterion. A lower packing may exist. This method's transition states missed our check against measurements: r²SCAN+rVV10 put 18 of 19, mostly of small molecules on silicon and metals, lower against the gas than experiments do, and was off by 0.38 eV on average (76% of their mean size, or 3.7 decades in a rate at 250 °C), and rev-vdW-DF2 by 0.30 eV (59%). A second check judged r²SCAN+rVV10's mean errors by pass marks that we fixed beforehand. Its measurements are mostly of small molecules, and its desorptions mostly of weakly bound ones, near 200 K. The 55 free-energy barriers to desorption from metals were 22% off, mostly too high, which passes, but is no better than guessing one value for all (rev-vdW-DF2 was 30% off, mostly too low, and misses). Without Au and Ag r²SCAN+rVV10's error is 32%, which would miss. The 31 on bare oxides and graphite were 18% off, which passes (rev-vdW-DF2 was 29% off, and misses). The 20 prefactors of desorption were 1.5 decades off, mostly too high, which only just passes, but is no better than guessing one value for all. The 16 free-energy barriers to a first reaction on metals were 26% off, mostly too low, which misses (rev-vdW-DF2 was 26% off, mostly too low, and misses). The 14 free-energy barriers to a layer's decomposition on metals were 51% off, mostly too high, which misses, and is no better than guessing one value for all (rev-vdW-DF2 was 50% off, and misses). The worst was four times too high, in a perfect layer that left its fragments no free site, and 3 more layers gave no value. The 10 chances that a precursor reacts at a collision were 4.2 decades off, too high in 8, which misses, and is no better than guessing one value for all (rev-vdW-DF2 was 4.0 decades off, too high in 8, and misses). About half of those references are our estimates from the dose that saturates a face, whereas the calculation is for its best site. The 12 chances that H₂ or CH₄ reacts at a collision with a metal were 1.6 decades off, too high in 12, which passes (rev-vdW-DF2 was 1.0 decades off, too high in 10, and passes). The 43 full layers' densities were 27% off, which misses. On metals the outcome was right for 42 of 43 molecules that react on heating, and 18 of 27 that leave whole, which misses. Another 5 of its slowest cases hadn't ended. No rate was checked for a precursor of Mo, Ru or Hf, on a native oxide, or for any precursor on a layer. These are calculated steps on ideal slabs, and no forecast of whether or where a film grows, even where the methods agree. A rule that we built on such steps called 22 of 50 published cases of selective deposition rightly (44%), where always saying “no selectivity” gets 25."}, {"for": ["Mo(110), with half a layer of O in threefold hollows (2×1)", "Ru(0001), with a quarter layer of O in hcp hollows (2×2)", "W(110), with half a layer of O in threefold hollows (2×1)", "a disordered RuO₂ layer on Ru(0001), with 3.8 OH per nm² (a model of ruthenium's native oxide)", "bare C54-TiSi₂(001)", "bare CoSi₂(111), ending in a Si–Co–Si trilayer", "bare Cu(100)", "bare Cu(110)", "bare Cu(111)", "bare Ir(111)", "bare Mo(110)", "bare NiAl(110)", "bare NiSi(010), in the setting Pnma, whose b is the shortest axis", "bare Pt(111)", "bare Rh(111)", "bare Ru(0001)", "bare Ru(10-10)", "bare Ta(110)", "bare TiN(100)", "bare W(110)", "bare WC(0001), ending in W", "bare cubic TaN(100), distorted", "bare tetragonal W₂N(001), of the β-Mo₂N type"], "about": "Plane-wave PAW DFT on slabs in the DFT code, with no zero-point terms. Learned potentials proposed the packings, r²SCAN+rVV10 relaxed them, and any other method is a single point on those. Each energy is that of its own equation, and the full layer is by our own criterion. A lower packing may exist. This method's transition states missed our check against measurements: r²SCAN+rVV10 put 18 of 19, mostly of small molecules on silicon and metals, lower against the gas than experiments do, and was off by 0.38 eV on average (76% of their mean size, or 3.7 decades in a rate at 250 °C), and rev-vdW-DF2 by 0.30 eV (59%). A second check judged r²SCAN+rVV10's mean errors by pass marks that we fixed beforehand. Its measurements are mostly of small molecules, and its desorptions mostly of weakly bound ones, near 200 K. The 55 free-energy barriers to desorption from metals were 22% off, mostly too high, which passes, but is no better than guessing one value for all (rev-vdW-DF2 was 30% off, mostly too low, and misses). Without Au and Ag r²SCAN+rVV10's error is 32%, which would miss. The 31 on bare oxides and graphite were 18% off, which passes (rev-vdW-DF2 was 29% off, and misses). The 20 prefactors of desorption were 1.5 decades off, mostly too high, which only just passes, but is no better than guessing one value for all. The 16 free-energy barriers to a first reaction on metals were 26% off, mostly too low, which misses (rev-vdW-DF2 was 26% off, mostly too low, and misses). The 14 free-energy barriers to a layer's decomposition on metals were 51% off, mostly too high, which misses, and is no better than guessing one value for all (rev-vdW-DF2 was 50% off, and misses). The worst was four times too high, in a perfect layer that left its fragments no free site, and 3 more layers gave no value. The 10 chances that a precursor reacts at a collision were 4.2 decades off, too high in 8, which misses, and is no better than guessing one value for all (rev-vdW-DF2 was 4.0 decades off, too high in 8, and misses). About half of those references are our estimates from the dose that saturates a face, whereas the calculation is for its best site. The 12 chances that H₂ or CH₄ reacts at a collision with a metal were 1.6 decades off, too high in 12, which passes (rev-vdW-DF2 was 1.0 decades off, too high in 10, and passes). The 43 full layers' densities were 27% off, which misses. On metals the outcome was right for 42 of 43 molecules that react on heating, and 18 of 27 that leave whole, which misses. Another 5 of its slowest cases hadn't ended. No rate was checked for a precursor of Mo, Ru or Hf, on a native oxide, or for any precursor on a layer. The agreement is also counted without RPBE, for lack of a dispersion term. These are calculated steps on ideal slabs, and no forecast of whether or where a film grows, even where the methods agree. A rule that we built on such steps called 22 of 50 published cases of selective deposition rightly (44%), where always saying “no selectivity” gets 25."}, {"for": ["bare Co(0001)", "bare RuO₂(110)"], "about": "Plane-wave PAW DFT on slabs in the DFT code, with no zero-point terms. Learned potentials proposed the packings, r²SCAN+rVV10 relaxed them, and any other method is a single point on those. Each energy is that of its own equation, and the full layer is by our own criterion. A lower packing may exist. This method's transition states missed our check against measurements: r²SCAN+rVV10 put 18 of 19, mostly of small molecules on silicon and metals, lower against the gas than experiments do, and was off by 0.38 eV on average (76% of their mean size, or 3.7 decades in a rate at 250 °C), and rev-vdW-DF2 by 0.30 eV (59%). A second check judged r²SCAN+rVV10's mean errors by pass marks that we fixed beforehand. Its measurements are mostly of small molecules, and its desorptions mostly of weakly bound ones, near 200 K. The 55 free-energy barriers to desorption from metals were 22% off, mostly too high, which passes, but is no better than guessing one value for all (rev-vdW-DF2 was 30% off, mostly too low, and misses). Without Au and Ag r²SCAN+rVV10's error is 32%, which would miss. The 31 on bare oxides and graphite were 18% off, which passes (rev-vdW-DF2 was 29% off, and misses). The 20 prefactors of desorption were 1.5 decades off, mostly too high, which only just passes, but is no better than guessing one value for all. The 16 free-energy barriers to a first reaction on metals were 26% off, mostly too low, which misses (rev-vdW-DF2 was 26% off, mostly too low, and misses). The 14 free-energy barriers to a layer's decomposition on metals were 51% off, mostly too high, which misses, and is no better than guessing one value for all (rev-vdW-DF2 was 50% off, and misses). The worst was four times too high, in a perfect layer that left its fragments no free site, and 3 more layers gave no value. The 10 chances that a precursor reacts at a collision were 4.2 decades off, too high in 8, which misses, and is no better than guessing one value for all (rev-vdW-DF2 was 4.0 decades off, too high in 8, and misses). About half of those references are our estimates from the dose that saturates a face, whereas the calculation is for its best site. The 12 chances that H₂ or CH₄ reacts at a collision with a metal were 1.6 decades off, too high in 12, which passes (rev-vdW-DF2 was 1.0 decades off, too high in 10, and passes). The 43 full layers' densities were 27% off, which misses. On metals the outcome was right for 42 of 43 molecules that react on heating, and 18 of 27 that leave whole, which misses. Another 5 of its slowest cases hadn't ended. No rate was checked for a precursor of Mo, Ru or Hf, on a native oxide, or for any precursor on a layer. These are calculated steps on ideal slabs, and no forecast of whether or where a film grows, even where the methods agree. A rule that we built on such steps called 22 of 50 published cases of selective deposition rightly (44%), where always saying “no selectivity” gets 25."}], "members": [{"member": "Cu₂O(100) with 5.6 bridging OH per nm² (a model of copper's native oxide)", "note": "aniline + OH* → C₆H₆N* + H₂O, up to 4.2 per nm².", "r²SCAN+rVV10": -0.43, "rev-vdW-DF2": -0.37, "optB88-vdW": -0.49, "HSE06-D3(BJ)": -0.61}, {"member": "GaN(0001), with OH on three in four of the top Ga atoms and H₂O on the rest", "note": "aniline + OH* → C₆H₆N* + H₂O, up to 2.9 per nm². Its own record lists a doubt.", "r²SCAN+rVV10": 0.09, "rev-vdW-DF2": 0.12, "optB88-vdW": -0.04, "HSE06-D3(BJ)": -0.04, "ωB97M-V": -0.05}, {"member": "Mo(110), with half a layer of O in threefold hollows (2×1)", "note": "aniline → C₆H₆N* + ½ H₂ (scission of its N–H bond at the face's O), up to 3.9 per nm².", "r²SCAN+rVV10": -1.24, "rev-vdW-DF2": -1.1, "optB88-vdW": -1.26, "RPBE": 0.39}, {"member": "Ru(0001), with a quarter layer of O in hcp hollows (2×2)", "note": "aniline → C₆H₆N* + ½ H₂ (scission of its N–H bond at the face's O), up to 4.0 per nm².", "r²SCAN+rVV10": -1.17, "rev-vdW-DF2": -0.98, "optB88-vdW": -1.07, "RPBE": 0.66}, {"member": "Si(100)-(2×1), with one Cl on each dimer atom", "note": "aniline + Cl* → C₆H₆N* + HCl, up to 3.4 per nm². Its own record lists a doubt.", "r²SCAN+rVV10": 0.17, "rev-vdW-DF2": 0.16, "optB88-vdW": 0.04, "HSE06-D3(BJ)": 0.13}, {"member": "Si(100)-(2×1), with one H on each dimer atom", "note": "aniline → C₆H₆N* + H*, up to 3.4 per nm². Each opens a bond of the face's. Its own record lists a doubt. Our H-terminated Si(100) is taken to keep all its H, but a dimer's loss of H₂ costs only 2.2 eV on average in r²SCAN+rVV10. So a hot face has some bare dimers, whose reactions are left out, and can outweigh those that are given.", "r²SCAN+rVV10": -0.61, "rev-vdW-DF2": -0.55, "optB88-vdW": -0.8, "HSE06-D3(BJ)": -0.7, "ωB97M-V": -0.83}, {"member": "Si(100)-(2×1), with one NH₂ and one H on each dimer, and every NH₂ on the same side of the row", "note": "aniline → C₆H₆N* + H*, up to 2.5 per nm². Each opens a bond of the face's. Its own record lists a doubt.", "r²SCAN+rVV10": -0.73, "rev-vdW-DF2": -0.64, "optB88-vdW": -0.87, "HSE06-D3(BJ)": -0.77, "ωB97M-V": -0.91}, {"member": "Si(100)-(2×1), with one OH and one H on each dimer, and every OH on the same side of the row", "note": "aniline → C₆H₆N* + H*, up to 2.5 per nm². Each opens a bond of the face's. Its own record lists a doubt.", "r²SCAN+rVV10": -0.83, "rev-vdW-DF2": -0.72, "optB88-vdW": -0.95, "HSE06-D3(BJ)": -0.85, "ωB97M-V": -1.0}, {"member": "Si₀.₅Ge₀.₅(100), with OH on each dimer's Si and H on its Ge, on alternate sides of the row", "note": "aniline → C₆H₆N* + H*, up to 3.3 per nm². Each opens a bond of the face's. Its own record lists a doubt.", "r²SCAN+rVV10": -0.63, "rev-vdW-DF2": -0.47, "optB88-vdW": -0.69, "HSE06-D3(BJ)": -0.66, "ωB97M-V": -0.81}, {"member": "Si₀.₅Ge₀.₅(100)-(2×1), with one H on each dimer atom", "note": "aniline → C₆H₆N* + H*, up to 3.3 per nm². Each opens a bond of the face's. Its own record lists a doubt. Our H-terminated SiGe(100) is taken to keep all its H, but a dimer's loss of H₂ costs only 1.7 eV on average in r²SCAN+rVV10. So a hot face has some bare dimers, whose reactions are left out, and can outweigh those that are given.", "r²SCAN+rVV10": -0.52, "rev-vdW-DF2": -0.42, "optB88-vdW": -0.64, "HSE06-D3(BJ)": -0.61, "ωB97M-V": -0.73}, {"member": "W(110), with half a layer of O in threefold hollows (2×1)", "note": "aniline → C₆H₆N* + ½ H₂ (scission of its N–H bond at the face's O), up to 3.5 per nm².", "r²SCAN+rVV10": -1.35, "rev-vdW-DF2": -1.19, "optB88-vdW": -1.34, "RPBE": 0.24}, {"member": "a disordered RuO₂ layer on Ru(0001), with 3.8 OH per nm² (a model of ruthenium's native oxide)", "note": "aniline + OH* → C₆H₆N* + H₂O, up to 3.8 per nm². Its own record lists a doubt.", "r²SCAN+rVV10": -0.64, "rev-vdW-DF2": -0.61, "optB88-vdW": -0.73, "RPBE": 0.27}, {"member": "aminated monoclinic HfO₂(001), with 3.8 bridging NH₂ and 3.8 bridging OH per nm²", "note": "aniline + NH₂* → C₆H₆N* + NH₃, up to 3.8 per nm².", "r²SCAN+rVV10": -0.12, "rev-vdW-DF2": -0.08, "optB88-vdW": -0.23, "HSE06-D3(BJ)": -0.26, "ωB97M-V": -0.21}, {"member": "amorphous Al₂O₃ with 7.2 F per nm²", "note": "aniline → aniline*, up to 0.9 per nm². Its own record lists a doubt.", "r²SCAN+rVV10": -2.0, "rev-vdW-DF2": -1.87, "optB88-vdW": -2.1, "HSE06-D3(BJ)": -2.12, "ωB97M-V": -2.11}, {"member": "amorphous Al₂O₃ with 7.2 OH per nm²", "note": "aniline + OH* → C₆H₆N* + H₂O, up to 4.5 per nm². Its own record lists a doubt.", "r²SCAN+rVV10": 0.34, "rev-vdW-DF2": 0.35, "optB88-vdW": 0.2, "HSE06-D3(BJ)": 0.17, "ωB97M-V": 0.22}, {"member": "amorphous HfO₂ with 6.7 F per nm²", "note": "aniline → aniline*, up to 3.3 per nm².", "r²SCAN+rVV10": -1.43, "rev-vdW-DF2": -1.22, "optB88-vdW": -1.46, "HSE06-D3(BJ)": -1.5, "ωB97M-V": -1.53}, {"member": "amorphous HfO₂ with 6.7 OH per nm²", "note": "aniline + OH* → C₆H₆N* + H₂O, up to 4.2 per nm². Its own record lists a doubt.", "r²SCAN+rVV10": 0.38, "rev-vdW-DF2": 0.41, "optB88-vdW": 0.26, "HSE06-D3(BJ)": 0.18, "ωB97M-V": 0.28}, {"member": "amorphous InGaZnO₄ with 6.9 OH per nm²", "note": "aniline + OH* → C₆H₆N* + H₂O, up to 4.3 per nm². Its own record lists a doubt.", "r²SCAN+rVV10": -0.04, "rev-vdW-DF2": -0.02, "optB88-vdW": -0.17, "HSE06-D3(BJ)": -0.19}, {"member": "amorphous MoO₃ with 4.1 OH per nm² (a model of molybdenum's native oxide)", "note": "aniline + OH* → C₆H₆N* + H₂O, up to 2.7 per nm². Its own record lists a doubt.", "r²SCAN+rVV10": 0.06, "rev-vdW-DF2": 0.04, "optB88-vdW": -0.1, "HSE06-D3(BJ)": -0.07}, {"member": "amorphous SiO₂ with 4.1 F per nm²", "note": "aniline + F* → C₆H₆N* + HF, up to 3.4 per nm². Its own record lists a doubt.", "r²SCAN+rVV10": 0.53, "rev-vdW-DF2": 0.47, "optB88-vdW": 0.33, "HSE06-D3(BJ)": 0.32, "ωB97M-V": 0.38}, {"member": "amorphous SiO₂ with 4.1 OH per nm²", "note": "aniline + OH* → C₆H₆N* + H₂O, up to 3.4 per nm². Its own record lists a doubt.", "r²SCAN+rVV10": 0.2, "rev-vdW-DF2": 0.18, "optB88-vdW": 0.03, "HSE06-D3(BJ)": 0.05, "ωB97M-V": 0.08}, {"member": "amorphous SiO₂ with 4.1 Si–CH₃ per nm²", "note": "aniline → C₆H₆N* + H*, up to 2.8 per nm². Each opens a bond of the face's. Its own record lists a doubt.", "r²SCAN+rVV10": -0.64, "rev-vdW-DF2": -0.6, "optB88-vdW": -0.81, "HSE06-D3(BJ)": -0.73, "ωB97M-V": -0.7}, {"member": "amorphous Si₃N₄ with 4.3 F and 4.3 NH per nm²", "note": "aniline → C₆H₆N* + H*, up to 3.4 per nm². Each opens a bond of the face's. Its own record lists a doubt.", "r²SCAN+rVV10": -1.26, "rev-vdW-DF2": -1.07, "optB88-vdW": -1.31, "HSE06-D3(BJ)": -1.26, "ωB97M-V": -1.32}, {"member": "amorphous Ta₂O₅ with 4.7 OH per nm²", "note": "aniline + OH* → C₆H₆N* + H₂O, up to 3.9 per nm². Its own record lists a doubt.", "r²SCAN+rVV10": 0.15, "rev-vdW-DF2": 0.15, "optB88-vdW": -0.01, "HSE06-D3(BJ)": -0.04, "ωB97M-V": 0.06}, {"member": "amorphous TiO₂ with 4.1 OH per nm²", "note": "aniline + OH* → C₆H₆N* + H₂O, up to 2.7 per nm². Its own record lists a doubt.", "r²SCAN+rVV10": 0.3, "rev-vdW-DF2": 0.31, "optB88-vdW": 0.17, "HSE06-D3(BJ)": 0.11}, {"member": "amorphous WO₃ with 4.1 OH per nm² (a model of tungsten's native oxide)", "note": "aniline + OH* → C₆H₆N* + H₂O, up to 2.7 per nm². Its own record lists a doubt.", "r²SCAN+rVV10": 0.0, "rev-vdW-DF2": 0.0, "optB88-vdW": -0.15, "HSE06-D3(BJ)": -0.1}, {"member": "bare C54-TiSi₂(001)", "note": "aniline → C₆H₆N* + H*, up to 4.5 per nm².", "r²SCAN+rVV10": -1.41, "rev-vdW-DF2": -1.33, "optB88-vdW": -1.52, "RPBE": 0.02}, {"member": "bare Co(0001)", "note": "aniline → C₆H₆N* + ½ H₂ (scission of its N–H bond), up to 2.0 per nm².", "r²SCAN+rVV10": -1.33, "rev-vdW-DF2": -1.19, "optB88-vdW": -1.03, "RPBE": 0.94}, {"member": "bare CoSi₂(111), ending in a Si–Co–Si trilayer", "note": "aniline → C₆H₆N* + H*, up to 3.6 per nm².", "r²SCAN+rVV10": -1.67, "rev-vdW-DF2": -1.32, "optB88-vdW": -1.4, "RPBE": -0.01}, {"member": "bare Cu(100)", "note": "aniline → C₆H₆N* + ½ H₂ (scission of its N–H bond), up to 3.9 per nm².", "r²SCAN+rVV10": -0.79, "rev-vdW-DF2": -0.51, "optB88-vdW": -0.66, "RPBE": 0.81}, {"member": "bare Cu(110)", "note": "aniline → C₆H₆N* + ½ H₂ (scission of its N–H bond), up to 3.7 per nm².", "r²SCAN+rVV10": -1.19, "rev-vdW-DF2": -0.86, "optB88-vdW": -0.99, "RPBE": 0.51}, {"member": "bare Cu(111)", "note": "aniline → C₆H₆N* + ½ H₂ (scission of its N–H bond), up to 5.4 per nm². Its own record lists a doubt.", "r²SCAN+rVV10": -0.32, "rev-vdW-DF2": -0.06, "optB88-vdW": -0.22, "RPBE": 1.57}, {"member": "bare Ir(111)", "note": "aniline → aniline*, up to 1.3 per nm². Its own record lists a doubt.", "r²SCAN+rVV10": -2.71, "rev-vdW-DF2": -2.23, "optB88-vdW": -1.96, "RPBE": -0.05}, {"member": "bare Mo(110)", "note": "aniline → C₆H₆N* + ½ H₂ (scission of its N–H bond), up to 2.6 per nm².", "r²SCAN+rVV10": -3.01, "rev-vdW-DF2": -2.77, "optB88-vdW": -2.57, "RPBE": -0.65}, {"member": "bare NiAl(110)", "note": "aniline → C₆H₆N* + ½ H₂ (scission of its N–H bond), up to 4.3 per nm².", "r²SCAN+rVV10": -0.62, "rev-vdW-DF2": -0.56, "optB88-vdW": -0.75, "RPBE": 0.69}, {"member": "bare NiSi(010), in the setting Pnma, whose b is the shortest axis", "note": "aniline → C₆H₆N* + H*, up to 3.5 per nm².", "r²SCAN+rVV10": -2.0, "rev-vdW-DF2": -1.63, "optB88-vdW": -1.72, "RPBE": -0.06}, {"member": "bare Pt(111)", "note": "aniline → aniline*, up to 1.8 per nm².", "r²SCAN+rVV10": -2.4, "rev-vdW-DF2": -1.9, "optB88-vdW": -1.71, "RPBE": 0.17}, {"member": "bare Rh(111)", "note": "aniline → C₆H₆N* + ½ H₂ (scission of its N–H bond), up to 3.0 per nm².", "r²SCAN+rVV10": -1.52, "rev-vdW-DF2": -1.25, "optB88-vdW": -1.17, "RPBE": 0.7}, {"member": "bare Ru(0001)", "note": "aniline → C₆H₆N* + ½ H₂ (scission of its N–H bond), up to 1.9 per nm².", "r²SCAN+rVV10": -2.73, "rev-vdW-DF2": -2.35, "optB88-vdW": -2.14, "RPBE": -0.25}, {"member": "bare Ru(10-10)", "note": "aniline → C₆H₆N* + ½ H₂ (scission of its N–H bond), up to 3.3 per nm². Its own record lists a doubt.", "r²SCAN+rVV10": -2.23, "rev-vdW-DF2": -2.0, "optB88-vdW": -1.88, "RPBE": 0.01}, {"member": "bare RuO₂(110)", "note": "aniline → C₆H₆N* + H*, up to 1.7 per nm². Its own record lists a doubt.", "r²SCAN+rVV10": -2.35, "rev-vdW-DF2": -2.27, "optB88-vdW": -2.44, "RPBE": -0.57}, {"member": "bare Ta(110)", "note": "aniline → C₆H₆N* + ½ H₂ (scission of its N–H bond), up to 2.4 per nm².", "r²SCAN+rVV10": -3.74, "rev-vdW-DF2": -3.11, "optB88-vdW": -2.89, "RPBE": -1.18}, {"member": "bare TiN(100)", "note": "aniline → C₆H₆N* + ½ H₂ (scission of its N–H bond at the face's N), up to 4.5 per nm². Its own record lists a doubt.", "r²SCAN+rVV10": -1.2, "rev-vdW-DF2": -0.98, "optB88-vdW": -1.23, "RPBE": 0.24}, {"member": "bare W(110)", "note": "aniline → C₆H₆N* + ½ H₂ (scission of its N–H bond), up to 2.7 per nm².", "r²SCAN+rVV10": -2.73, "rev-vdW-DF2": -2.42, "optB88-vdW": -2.23, "RPBE": -0.42}, {"member": "bare WC(0001), ending in W", "note": "aniline → C₆H₆N* + ½ H₂ (scission of one of its C–H bonds), up to 3.4 per nm². Its own record lists a doubt.", "r²SCAN+rVV10": -1.71, "rev-vdW-DF2": -1.61, "optB88-vdW": -1.51}, {"member": "bare amorphous Al₂O₃", "note": "aniline → C₆H₆N* + H*, up to 2.7 per nm².", "r²SCAN+rVV10": -1.53, "rev-vdW-DF2": -1.4, "optB88-vdW": -1.58, "HSE06-D3(BJ)": -1.6, "ωB97M-V": -1.56}, {"member": "bare amorphous HfO₂", "note": "aniline → C₆H₆N* + H*, up to 1.7 per nm².", "r²SCAN+rVV10": -2.05, "rev-vdW-DF2": -1.76, "optB88-vdW": -1.96, "HSE06-D3(BJ)": -2.21, "ωB97M-V": -2.18}, {"member": "bare cubic TaN(100), distorted", "note": "aniline → C₆H₆N* + ½ H₂ (scission of one of its C–H bonds on the face's metal atoms), up to 3.9 per nm². Its own record lists a doubt. Our TaN(100) has only three planes, which may be too few. ", "r²SCAN+rVV10": -1.98, "rev-vdW-DF2": -1.71, "optB88-vdW": -1.88, "RPBE": -0.18}, {"member": "dried amorphous SiO₂, with strained, exposed Si and 1.4 free OH per nm²", "note": "aniline → C₆H₆N* + H*, up to 1.4 per nm². Each opens a bond of the face's. Its own record lists a doubt.", "r²SCAN+rVV10": -2.21, "rev-vdW-DF2": -1.93, "optB88-vdW": -2.16, "HSE06-D3(BJ)": -2.35, "ωB97M-V": -2.22}, {"member": "hydroxylated hexagonal La₂O₃(0001), with 10.0 OH per nm²", "note": "aniline + OH* → C₆H₆N* + H₂O, up to 3.3 per nm². Its own record lists a doubt.", "r²SCAN+rVV10": 0.36, "rev-vdW-DF2": 0.44, "optB88-vdW": 0.32, "HSE06-D3(BJ)": 0.14, "ωB97M-V": 0.32}, {"member": "hydroxylated monoclinic HfO₂(-111), with 2.3 terminal OH and 2.3 bridging OH per nm²", "note": "aniline + OH* → C₆H₆N* + H₂O, up to 4.6 per nm². Its own record lists a doubt.", "r²SCAN+rVV10": 0.27, "rev-vdW-DF2": 0.32, "optB88-vdW": 0.16, "HSE06-D3(BJ)": 0.06, "ωB97M-V": 0.12}, {"member": "hydroxylated monoclinic ZrO₂(-111), with 4.5 bridging OH per nm²", "note": "aniline + OH* → C₆H₆N* + H₂O, up to 2.3 per nm².", "r²SCAN+rVV10": 0.01, "rev-vdW-DF2": 0.07, "optB88-vdW": -0.07, "HSE06-D3(BJ)": -0.26, "ωB97M-V": -0.07}, {"member": "methylated amorphous SiO₂ (a model of SiOCH), with 2.8 Si–CH₃ and 1.4 OH per nm²", "note": "aniline → C₆H₆N* + H*, up to 4.1 per nm². Each opens a bond of the face's. Its own record lists a doubt.", "r²SCAN+rVV10": -0.45, "rev-vdW-DF2": -0.41, "optB88-vdW": -0.61, "HSE06-D3(BJ)": -0.52, "ωB97M-V": -0.52}, {"member": "wurtzite CoO(0001) with 5.7 bridging OH per nm² (a model of cobalt's native oxide)", "note": "aniline + OH* → C₆H₆N* + H₂O, up to 3.6 per nm². Its own record lists a doubt. On the cobalt oxide, rev-vdW-DF2 and optB88-vdW nearly close the slab's gap (to 0.1 and 0.2 eV, against 0.9 in r²SCAN+rVV10 and 2.6 in HSE06-D3(BJ)), so their values there deserve less trust. For two layers' loss by heat they put the products 0.4 to 1.1 eV (18 to 36%) below r²SCAN+rVV10's, where HSE06-D3(BJ) put them 0.3 eV above.", "r²SCAN+rVV10": 0.0, "rev-vdW-DF2": -0.09, "optB88-vdW": -0.19, "HSE06-D3(BJ)": -0.03}, {"member": "α-cristobalite SiO₂(101) with 4.9 Cl per nm²", "note": "aniline + Cl* → C₆H₆N* + HCl, up to 4.9 per nm². Its own record lists a doubt.", "r²SCAN+rVV10": -0.03, "rev-vdW-DF2": -0.02, "optB88-vdW": -0.18, "HSE06-D3(BJ)": -0.09, "ωB97M-V": -0.16}]}]}